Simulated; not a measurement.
{"formula": "BaSe", "space_group": "Fm-3m", "property": "the gap and the moments in a hybrid functional", "method": {"name": "a hybrid functional, starting from the crystal as relaxed in r²SCAN+rVV10", "program": "dft", "settings": {"hybrid": "r2SCAN0"}, "run_in": "r²SCAN0", "as_run": ["The DFT code calculated the crystal as relaxed in r²SCAN+rVV10, with no atom moved, in r²SCAN0, which has 25% exact exchange at every range, with the rest of exchange and correlation from r²SCAN."], "in_general": "Bands and any moments are made self-consistent in the hybrid from the ground state's magnetic order, with atoms held and without spin–orbit coupling. The less a crystal screens, the more exact exchange it needs. In our tests against 125 nonmagnetic solids' measured gaps, HSE06 was mostly nearer where PBE0 gave under 5 eV, which averaged 0.5 too wide. PBE0 was nearer above. Beyond 6.5 eV both fell short. The DFT code gives the levels and the moments, and our own scripts find the band edges among them."}, "notes": ["The DFT code calculated the crystal as relaxed in r²SCAN+rVV10, with no atom moved, in r²SCAN0, which has 25% exact exchange at every range, with the rest of exchange and correlation from r²SCAN."], "structure": {"cell": {"a": 6.608}, "sites": [["Ba", "4a", 0, 0, 0], ["Se", "4b", 0.5, 0.5, 0.5]], "relaxed_in": "r²SCAN+rVV10", "starting_structure": "a measured one from the Crystallography Open Database"}, "values": {"band_gap_by_r²SCAN0_in_eV": 3.71}, "notes_on_the_results": {"notes": ["Band gap (r²SCAN0): 3.71 eV, indirect, from Γ to X. The least direct gap is 3.95 eV, at X. r²SCAN+rVV10's own gap is 2.31 eV, and its least direct gap is 2.51 eV."]}, "run_times": {"this_calculation": ["r²SCAN0 single point with band energies (2 atoms, 5×5×5 k-mesh, bands at 2 k-points): 6 s on 16 vCPUs (Intel Xeon)."]}}